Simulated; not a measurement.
{"material": "amorphous ZnSnO₃", "nominal_atomic_percent": {"O": 60.0, "Sn": 20.0, "Zn": 20.0}, "how_its_cells_were_made": "The learned potential PET-MAD-S 1.6 cooled 6 melts of about 100 atoms (starting temperature 3100 to 3600 K) at 67 to 78 K/ps, with its pressure corrected to DFT's, to 45% of their starting temperature, and then to 300 K in a few ps. VASP, in r²SCAN+rVV10 without spin, then relaxed each glass's atoms and volume at 0 K. Springs kept the hot anions from pairing. So fast a quench leaves more disorder than a real glass has, and the composition may really crystallise or unmix.", "cell": "Number 3 of 6. One cell's values scatter about the glass's.", "atoms_in_the_cell": {"O": 60, "Sn": 20, "Zn": 20}, "structure": {"method": "A learned potential's quench, last relaxed in r²SCAN+rVV10 by our DFT code.", "cubic_cell_side_angstrom": 10.678, "positions_angstrom": {"O": [[1.05, 0.31, 9.31], [4.47, 10.64, 6.01], [5.71, 7.76, 9.14], [3.37, 8.24, 4.02], [3.15, 0.69, 0.38], [5.39, 6.77, 2.97], [6.19, 4.86, 0.22], [1.43, 3.86, 7.83], [3.67, 4.15, 0.3], [7.7, 5.87, 8.44], [3.24, 5.31, 3.37], [9.39, 3.87, 9.62], [1.35, 8.77, 10.58], [0.2, 7.26, 2.04], [7.6, 7.27, 0.71], [9.98, 10.46, 0.67], [10.19, 3.99, 6.09], [3.05, 2.26, 2.63], [9.88, 6.65, 9.87], [8.26, 9.01, 9.17], [0.97, 3.5, 3.88], [1.0, 4.82, 0.96], [7.31, 10.59, 0.65], [8.76, 9.3, 2.95], [8.31, 2.54, 6.58], [4.68, 7.66, 6.54], [3.23, 6.78, 0.88], [10.44, 9.03, 8.05], [8.8, 4.97, 1.53], [6.31, 9.05, 4.21], [3.6, 9.41, 8.92], [5.7, 5.46, 5.7], [0.76, 2.0, 1.25], [3.75, 2.13, 8.48], [4.63, 5.14, 8.38], [7.62, 7.76, 6.68], [9.94, 1.17, 3.61], [1.85, 0.75, 5.1], [4.64, 0.03, 3.14], [5.85, 2.12, 5.8], [10.08, 6.52, 6.71], [8.16, 4.06, 4.24], [5.57, 3.93, 2.9], [5.99, 10.65, 8.52], [8.41, 6.93, 4.08], [5.04, 8.97, 0.82], [0.22, 1.48, 7.21], [0.5, 5.95, 4.51], [3.27, 3.32, 5.62], [8.66, 1.26, 8.87], [1.98, 6.89, 9.02], [6.65, 2.88, 8.69], [5.44, 1.95, 0.17], [7.27, 1.35, 3.48], [8.46, 2.32, 1.26], [1.88, 8.99, 6.53], [10.25, 9.02, 5.13], [2.53, 5.97, 6.12], [1.41, 10.27, 2.63], [7.59, 10.58, 5.94]], "Sn": [[4.13, 6.52, 4.88], [1.08, 6.75, 0.25], [6.79, 8.86, 10.49], [5.98, 0.36, 4.65], [9.72, 10.39, 9.38], [1.37, 10.68, 0.67], [5.03, 3.56, 9.61], [9.8, 3.04, 7.85], [8.2, 8.76, 4.95], [4.91, 8.72, 2.77], [9.08, 7.44, 8.13], [7.03, 1.31, 7.45], [8.13, 5.5, 10.4], [5.97, 6.47, 7.52], [8.6, 0.47, 2.15], [4.61, 5.4, 1.67], [1.75, 8.9, 8.53], [1.25, 1.56, 3.37], [1.49, 4.23, 5.71], [9.31, 5.5, 5.09]], "Zn": [[2.73, 5.38, 8.08], [3.97, 1.82, 6.54], [10.08, 3.47, 0.82], [4.49, 1.28, 1.68], [7.33, 1.78, 10.42], [3.88, 3.44, 3.83], [6.35, 3.84, 4.97], [8.81, 2.22, 4.74], [3.99, 7.82, 10.14], [1.23, 5.34, 2.84], [4.39, 0.53, 9.59], [2.27, 3.14, 0.96], [1.83, 1.92, 8.27], [8.88, 7.04, 2.16], [0.91, 7.46, 5.79], [0.36, 10.56, 6.05], [4.95, 9.34, 7.45], [0.09, 8.93, 3.12], [2.95, 9.85, 5.04], [7.45, 3.7, 2.31]]}}, "density": {"method": "The volume that VASP's r²SCAN+rVV10 gave after the learned potential's quench.", "known_error": "It was 4% from the measured density (root mean square) in 45 oxide glasses and dense films.", "g_per_cm3": 6.33}, "thermal_conductivity": {"method": "Calculated by the harmonic theory of Allen and Feldman, in r²SCAN+rVV10 without spin, by our plane-wave PAW DFT code. That relaxed the cell's atoms again at its volume, to 0.003 eV/Å, and found its force constants by perturbation theory, at 500 eV and Γ. They were interpolated to 4×4×4 wavevectors, with the long-ranged forces of the Born charges. A mode's diffusivity sums its couplings to the others by the heat flux, and we gave that sum's delta function a Gaussian's standard deviation of 1 meV, which is four spacings of the lower half of the modes. The modes have Bose–Einstein statistics, and the structure is frozen at every temperature. Anharmonicity, the long free paths of sound waves, any electrons' heat and a film's interfaces are left out.", "known_error": "It usually reads low, and it failed its check on films. For about 55 bulk oxide glasses at room temperature, it gave a median 0.8 of the measured value, and 0.65 to 1.1 for eight in ten. About a quarter of those were measured as diffusivities, which we multiplied by our own heat capacities. For 19 oxide and nitride films the median was 0.8 too, but that range was 0.5 to 1.6, and it predicted the changes between one laboratory's films no better than assuming none. In–Zn and In–Ga–Zn oxides read 0.45 to 0.75, and no oxide of Hf or Zr could be checked. Other temperatures are nearly unchecked, and the cold values can be much lower still, as Si₃N₄'s was at 100 K.", "cautions": ["Some of these results are doubtful; see the notes after them."], "at_300_k_w_per_m_k": 0.838, "along_x_y_and_z_at_300_k_w_per_m_k": [0.813, 0.822, 0.877], "by_temperature_w_per_m_k": {"100 K": 0.457, "150 K": 0.61, "200 K": 0.715, "250 K": 0.787, "300 K": 0.838, "400 K": 0.899, "500 K": 0.932, "600 K": 0.952}, "notes_on_the_results": {"cautions": ["In this cell, the Bragg reflections are near or over our limit for a glass, so there may be some crystalline order."]}}, "dielectric_response": {"method": "Perturbation theory in r²SCAN+rVV10 by our DFT code, on a shifted 2×2×2 mesh, with the ions' part from the harmonic modes at Γ. One soft mode can dominate that part in a cell.", "known_error": "These weren't themselves checked against measurements. In 356 oxide cells both constants were a median 2% above those of a method in VASP, whose static constant erred by about 25% against measured oxides. That one was 1.6 to 1.8 times too high for five of nine films with much La or Zr, and only 0.4 to 0.6 of the four highest measured constants, those of Nb₂O₅, SrTa₂O₆, LaLuO₃ and a bismuth borate.", "electronic_dielectric_constant": 4.34, "static_dielectric_constant": 15.9, "mean_born_charges_e": {"O": -2.08, "Sn": 4.04, "Zn": 2.2}}, "run_times": ["r²SCAN+rVV10 relaxation, perturbation theory with a field and Allen–Feldman sums in our DFT code (100 atoms): 734 s on 16 vCPUs (AMD EPYC)."]}